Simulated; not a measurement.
{"formula": "CsMoF6", "space_group": "Immm", "property": "magnetic ground state among collinear orders", "method": {"name": "r²SCAN+U (U = 2.7 eV on Mo)", "program": "dft", "known_error": "On oxides and halides with a U in our tests, it told rightly whether a magnet has a net moment or is an antiferromagnet in 158 of 184, missed measured ordered moments by 0.3 μB on average, and gave an order to 10 of 11 that really have none. Its competing phases and elements may have used any of our builds. Put on one zero, their energies agreed within 0.13 meV per atom in nine of ten, but about one magnetic run in fifty ended in another state."}, "notes": ["The moments are spins alone, and a site's is that within a sphere whose radius is about 0.4 of its atom's shortest bond. That holds only a third to three quarters of a 4d or 5d ion's spin.", "A label such as F1 counts that element's sites, in the structure's order.", "The gap in r²SCAN+U may be too narrow, but a U on Mo or W can also open a gap in a crystal that is really a metal.", "A U can give moments to a compound with one d electron that really has none, as it does the metal SrVO₃, and VO₂, whose ions really pair.", "With a U, an order of the d orbitals can distort a crystal far more than it really does."], "caution": "Some of these results are doubtful; see the notes after them.", "structure": {"cell": {"a": 6.839, "b": 7.059, "c": 9.77}, "sites": [["Cs", "2a", 0, 0, 0], ["Mo", "2c", 0.5, 0.5, 0], ["F", "4i", 0, 0, 0.3046], ["F", "8n", 0.3103, 0.307, 0]], "relaxed_in": "r²SCAN+U (U = 2.7 eV on Mo)", "starting_structure": "a guess, made by putting other elements into another crystal's structure, and relaxing or resizing it with learned potentials"}, "values": {"magnetic_order": "ferromagnetic", "kind_of_order_is_decided_in_this_method": false, "net_moment_μB_per_formula_unit": 1.0, "magnetisation_T": 0.049, "site_moments_μB": {"Mo": 0.53, "F1": 0.03}}, "ground_state": {"method": "r²SCAN+U", "program": "dft", "energy_above_hull_meV_per_atom": 39}, "notes_on_the_results": {"notes": ["The lowest orders that were compared lie within 1 meV per magnetic atom of each other, so in this method the crystal would order only below about 10 K, if at all, unless other pairs of spins couple more strongly.", "The crystal's relaxation began in space group Fm-3m with 8 atoms in the primitive cell, and didn't keep that symmetry.", "The crystal lies 39 meV per atom above another structure of this formula, one from OQMD in space group R-3.", "The magnetic order is undecided, since the lowest states are too close to rank with confidence. One of them has opposed spins and no net moment, and the values are for another.", "This is the lowest state found from six collinear starts. With the full k-points, and relaxed only where that promised a gain, the best other state, in which the share of Mo–Mo pairs that are opposed is none at 6.84 Å, half at 6.93 Å and all at 7.06 Å, lies within 0.1 meV per Mo of it.", "The electrons with a U may settle in several states, and this is the lowest that a search found in this cell. The orbitals with a U have less symmetry than the starting structure, and the atoms were free to follow. A run that starts from free atoms' orbitals, with high parallel spins, ends instead in a metal. That lies 69 meV per atom above the lowest state that a search of the orbitals finds, with both on a starting guess that a learned potential had relaxed and DFT hadn't."]}}